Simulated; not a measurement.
{"formula": "FeSiO3", "space_group": "Pbca", "property": "the elastic constants, and the bulk, shear and Young's moduli", "method": {"name": "small strains, starting from the crystal as relaxed in PBEsol", "program": "our DFT code", "run_in": "PBEsol", "as_run": ["Our DFT code strained the relaxed crystal, in PBEsol."], "in_general": "The cell is strained slightly along each independent direction, its atoms are relaxed, and the elastic constants are read from the stresses, in the ground state's own method and magnetic order. The moduli are Hill's means for a dense polycrystal at 0 K. They say how a perfect crystal gives at first, and nothing of when it yields or breaks. Our DFT code, VASP or ABINIT gives the forces and stresses, and our own scripts fit the constants to them. Outside our DFT code they also relax the atoms, and they correct VASP's stress for its cutoff.", "caveats": ["The ground state's runs didn't search the filling of the open d or f shell, so a state of lower energy, perhaps with a gap, may have been missed."]}, "notes": ["Our DFT code strained the relaxed crystal, in PBEsol."], "caution": "Some of these results are doubtful; see the notes after them.", "values": {"bulk_modulus_in_GPa": null, "shear_modulus_in_GPa": null, "Young's_modulus_in_GPa": null}, "structure": {"cell": {"a": 5.287, "b": 18.973, "c": 8.747}, "sites": [["Fe", "8c", 0.0842, 0.125, 0.1744], ["Fe", "8c", 0.089, 0.1229, 0.4569], ["Si", "8c", 0.0994, 0.7201, 0.6593], ["Si", "8c", 0.212, 0.0331, 0.8378], ["O", "8c", 0.1098, 0.6933, 0.1609], ["O", "8c", 0.1231, 0.6847, 0.4913], ["O", "8c", 0.0742, 0.5573, 0.7116], ["O", "8c", 0.1591, 0.193, 0.7593], ["O", "8c", 0.215, 0.5693, 0.9997], ["O", "8c", 0.2111, 0.5536, 0.3388]], "relaxed_in": "PBEsol", "starting_structure": "a measured one from the Crystallography Open Database"}, "notes_on_the_results": {"notes": ["Stiffness: a strain of about 2% moves atoms by up to 0.32 Å, too far for the stresses to be taken as linear in it, so there are no reliable elastic constants. The crystal is very soft along that motion, or unstable. Atoms of the site O4 move furthest, one of them roughly along [10−1], under the strain ε₃ = −2%, ε₆ = +3% (x along a and y in the plane of a and b).", "A linear fit to the stresses all the same gives, in GPa, C₁₁ = 172, C₁₂ = 32.9, C₁₃ = 40.1, C₂₂ = 142, C₂₃ = 56.8, C₃₃ = 125, C₄₄ = 38.4, C₅₅ = 44.1, C₆₆ = 44.4 (atoms relaxed under strains of about 2%, x along a and y in the plane of a and b). Hill's mean of those gives a bulk modulus of 77.6 GPa and a shear modulus of 45.1 GPa. These numbers may be far off, and don't count as results."]}, "run_times": {"this_calculation": ["Our DFT code, PBEsol relaxation in a fixed cell for the elastic constants, 4 runs (80 atoms, 162 k-points, spin-polarised): from 61 min (9 steps) to 3.5 h (11 steps) on 32 vCPUs, summing to 6.9 h.", "Our DFT code, PBEsol relaxation in a fixed cell for the elastic constants, 3 runs (80 atoms, 162 k-points, spin-polarised): from 50 min (7 steps) to 11 h (13 steps) on 16 vCPUs, summing to 19 h.", "Our DFT code, PBEsol relaxation in a fixed cell for the elastic constants, with its SCF unconverged, 3 runs (80 atoms, 162 k-points, spin-polarised): from 48 min to 97 min (both of those: 5 steps) on 32 vCPUs (AMD EPYC), summing to 3.8 h.", "Together these used 651 vCPU-hours."]}}